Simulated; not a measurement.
{"material": "amorphous Ta₅₁Al₂₆Ge₂₃ oxide", "nominal_atomic_percent": {"Al": 8.32, "Ge": 7.36, "O": 68.0, "Ta": 16.32}, "how_its_cells_were_made": "The learned potential PET-MAD-S 1.6 cooled 6 melts of about 100 atoms (starting temperature 4100 to 4300 K) at 91 to 95 K/ps, with its pressure corrected to DFT's, to 45% of their starting temperature, and then to 300 K in a few ps. VASP, in r²SCAN+rVV10 without spin, then relaxed each glass's atoms and volume at 0 K. Springs kept the hot anions from pairing. So fast a quench leaves more disorder than a real glass has, and the composition may really crystallise or unmix.", "cell": "Number 2 of 6. One cell's values scatter about the glass's.", "atoms_in_the_cell": {"Al": 8, "Ge": 7, "O": 66, "Ta": 16}, "structure": {"method": "A learned potential's quench, last relaxed in r²SCAN+rVV10 by our DFT code.", "cubic_cell_side_angstrom": 11.022, "positions_angstrom": {"Al": [[10.84, 9.7, 8.88], [0.18, 6.83, 7.61], [5.55, 10.2, 3.58], [8.78, 10.44, 3.7], [6.71, 8.21, 2.44], [2.53, 8.86, 8.03], [10.47, 4.17, 8.08], [4.16, 8.63, 0.8]], "Ge": [[4.76, 2.98, 7.46], [1.81, 10.82, 5.46], [9.03, 6.38, 1.23], [3.67, 2.67, 1.78], [1.11, 4.31, 3.93], [3.43, 2.38, 4.91], [8.85, 7.03, 9.12]], "O": [[9.62, 10.01, 2.01], [6.5, 9.43, 6.84], [1.55, 9.7, 9.28], [8.31, 8.64, 9.83], [5.6, 1.4, 7.65], [6.45, 6.59, 6.01], [7.18, 2.88, 1.91], [3.0, 1.0, 5.89], [9.97, 2.93, 0.82], [4.62, 1.92, 0.51], [4.22, 8.57, 7.8], [8.1, 1.32, 7.52], [8.97, 1.16, 3.13], [0.91, 5.17, 7.3], [1.85, 7.23, 8.18], [0.85, 5.26, 0.52], [6.15, 6.61, 2.59], [0.25, 0.65, 5.26], [3.57, 1.78, 3.28], [3.27, 10.08, 0.33], [5.3, 7.84, 10.69], [7.04, 2.03, 10.18], [0.06, 3.18, 3.13], [5.78, 3.92, 8.56], [7.27, 9.49, 3.53], [7.13, 6.57, 8.78], [10.95, 7.68, 6.13], [0.9, 8.71, 1.08], [8.76, 3.79, 4.31], [4.54, 4.14, 2.12], [8.32, 4.98, 1.97], [9.36, 6.18, 10.58], [1.82, 9.64, 6.67], [8.46, 0.11, 5.44], [0.58, 3.71, 9.36], [3.08, 7.26, 1.09], [10.39, 10.31, 10.49], [8.08, 7.94, 1.32], [4.83, 3.09, 5.7], [1.12, 7.75, 3.42], [6.32, 4.51, 4.09], [6.19, 5.17, 0.2], [10.13, 9.24, 4.16], [10.38, 6.75, 2.23], [2.0, 10.15, 3.87], [0.93, 0.15, 1.79], [7.41, 10.83, 0.39], [10.43, 10.98, 7.8], [10.36, 8.05, 8.65], [10.34, 2.83, 6.89], [1.33, 1.41, 10.54], [3.18, 3.61, 7.78], [9.67, 5.87, 7.94], [0.09, 5.44, 4.73], [3.9, 5.83, 9.16], [2.07, 5.35, 2.9], [8.67, 6.57, 4.61], [2.12, 3.1, 1.28], [8.99, 3.66, 9.07], [2.18, 3.58, 5.07], [4.81, 8.89, 4.75], [7.56, 3.95, 6.76], [5.2, 9.07, 2.14], [5.71, 0.34, 4.98], [3.77, 6.36, 6.33], [5.86, 0.52, 2.43]], "Ta": [[2.79, 5.51, 7.63], [9.22, 2.94, 2.72], [5.62, 6.24, 9.84], [7.57, 5.09, 5.31], [9.91, 1.09, 6.49], [10.46, 7.19, 4.47], [8.78, 9.65, 0.31], [1.51, 10.67, 0.05], [6.7, 0.19, 6.48], [0.63, 3.28, 0.1], [5.17, 7.95, 6.27], [1.44, 6.64, 1.67], [0.52, 9.58, 2.77], [6.41, 1.44, 0.94], [6.28, 4.82, 2.19], [7.48, 2.86, 8.56]]}}, "density": {"method": "The volume that VASP's r²SCAN+rVV10 gave after the learned potential's quench.", "known_error": "It was 4% from the measured density (root mean square) in 45 oxide glasses and dense films.", "g_per_cm3": 5.8}, "thermal_conductivity": {"method": "Calculated by the harmonic theory of Allen and Feldman, in r²SCAN+rVV10 without spin, by our plane-wave PAW DFT code. That relaxed the cell's atoms again at its volume, to 0.003 eV/Å, and found its force constants by perturbation theory, at 500 eV and Γ. They were interpolated to 4×4×4 wavevectors, with the long-ranged forces of the Born charges. A mode's diffusivity sums its couplings to the others by the heat flux, and we gave that sum's delta function a Gaussian's standard deviation of 1.2 meV, which is four spacings of the lower half of the modes. The modes have Bose–Einstein statistics, and the structure is frozen at every temperature. Anharmonicity, the long free paths of sound waves, any electrons' heat and a film's interfaces are left out.", "known_error": "It usually reads low, and it failed its check on films. For about 55 bulk oxide glasses at room temperature, it gave a median 0.8 of the measured value, and 0.65 to 1.1 for eight in ten. About a quarter of those were measured as diffusivities, which we multiplied by our own heat capacities. For 19 oxide and nitride films the median was 0.8 too, but that range was 0.5 to 1.6, and it predicted the changes between one laboratory's films no better than assuming none. In–Zn and In–Ga–Zn oxides read 0.45 to 0.75, and no oxide of Hf or Zr could be checked. Other temperatures are nearly unchecked, and the cold values can be much lower still, as Si₃N₄'s was at 100 K.", "at_300_k_w_per_m_k": 0.648, "along_x_y_and_z_at_300_k_w_per_m_k": [0.644, 0.672, 0.629], "by_temperature_w_per_m_k": {"100 K": 0.346, "150 K": 0.461, "200 K": 0.542, "250 K": 0.602, "300 K": 0.648, "400 K": 0.712, "500 K": 0.751, "600 K": 0.775}}, "dielectric_response": {"method": "Perturbation theory in r²SCAN+rVV10 by our DFT code, on a shifted 2×2×2 mesh, with the ions' part from the harmonic modes at Γ. One soft mode can dominate that part in a cell.", "known_error": "These weren't themselves checked against measurements. In 356 oxide cells both constants were a median 2% above those of a method in VASP, whose static constant erred by about 25% against measured oxides. That one was 1.6 to 1.8 times too high for five of nine films with much La or Zr, and only 0.4 to 0.6 of the four highest measured constants, those of Nb₂O₅, SrTa₂O₆, LaLuO₃ and a bismuth borate.", "electronic_dielectric_constant": 3.44, "static_dielectric_constant": 10.6, "mean_born_charges_e": {"Al": 3.25, "Ge": 3.62, "O": -2.08, "Ta": 5.35}}, "run_times": ["r²SCAN+rVV10 relaxation, perturbation theory with a field and Allen–Feldman sums in our DFT code (97 atoms): 511 s on 16 vCPUs (AMD EPYC)."]}